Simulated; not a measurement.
{"formula": "Hf3NbZn8", "space_group": "R3m", "property": "plasma frequency and Fermi velocity", "method": {"name": "r²SCAN", "program": "The DFT code and BoltzTraP2 26.3.1", "known_error": "In our tests on 28 metals, its plasma frequencies missed the measured ones by 13% in the median and were mostly too high, most of all in the magnets Fe and FeSn, at 1.7 and 2.6 times the measured."}, "notes": ["BoltzTraP2 interpolated the bands from 1064 irreducible k-points. The sums over the Fermi surface are at 300 K, without spin–orbit coupling. The plasma frequency is Drude's, unscreened. All electrons are taken to have one mean free path λ, which isn't calculated. Correlations that make electrons heavier are left out.", "These are the figures of the magnetic order that is given, and can change much with that order.", "The remaining notes are on the crystal's structure and ground state.", "r²SCAN can give a metal moments that are too large, or that the real one lacks, and can choose the wrong order."], "values": {"plasma_frequency_eV": 2.37, "rms_fermi_velocity_1e5_m_per_s": 2.6, "resistivity_times_mean_free_path_1e-16_ohm_m2": 25.8, "lowest_plasma_frequency_eV": 2.07, "highest_plasma_frequency_eV": 2.5, "resistivity_times_mean_free_path_along_best_axis_1e-16_ohm_m2": 22.8, "resistivity_times_mean_free_path_along_worst_axis_1e-16_ohm_m2": 34.8}, "structure": {"cell": {"a": 5.105, "c": 25.142}, "sites": [["Hf", "3a", 0, 0, 0], ["Hf", "3a", 0, 0, 0.1263], ["Hf", "3a", 0, 0, 0.5038], ["Nb", "3a", 0, 0, 0.6285], ["Zn", "3a", 0, 0, 0.3141], ["Zn", "3a", 0, 0, 0.8146], ["Zn", "9b", 0.1674, 0.8326, 0.3972], ["Zn", "9b", 0.1666, 0.8334, 0.8984]], "relaxed_in": "r²SCAN", "starting_structure": "a calculated one, made by putting other elements into a structure from the Materials Project or the Crystallography Open Database and relaxing it with the learned potential PET-OMat"}, "ground_state": {"method": "r²SCAN", "program": "dft", "energy_above_hull_meV_per_atom": 9, "magnetic_order": "antiferromagnetic"}, "notes_on_the_results": {"notes": ["The plasma frequency is 2.50 eV in the ab plane and 2.07 along c, with a root mean square of 2.37. On their own k-mesh, these sums have 0.50 states per eV and atom at the Fermi level.", "The resistivity times λ is 22.8 × 10⁻¹⁶ Ω m² in the ab plane and 34.8 along c, with a harmonic mean of 25.8."]}, "run_times": {"this_property": ["r²SCAN single point with band energies, 10 runs (24 atoms, 256 k-points, spin-polarised): from 47 s (bands at 30 k-points) to 7.8 min (bands at 484 k-points) on 16 vCPUs (AMD EPYC), summing to 45 min.", "BoltzTraP2, band interpolation and Boltzmann transport, 5 runs (24 atoms, 26 bands): from 4 s (30 irreducible k-points) to 12 s (1,064 irreducible k-points) on 4 vCPUs (Intel Xeon), summing to 31 s.", "Together these used 12 vCPU-hours."]}}